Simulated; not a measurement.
{"formula": "MnSeO4·5H2O", "space_group": "P-1", "property": "magnetic ordering temperature, exchange couplings and magnons", "method": {"name": "r²SCAN+U+rVV10 (U = 1.7 eV on Mn) fit to collinear orders' energies, with a classical Monte Carlo", "program": "The DFT code and UppASD 6.0.2", "known_error": "On oxides and fluorides with a U it was mostly too low, and came within a quarter of the measured ordering temperature for 7 of 9 in our first test but only 1 of 11 in a second, where it gave 0.1 to 2 times the measured one, and it was far too high for a ferromagnetic iodide."}, "notes": ["These values belong to the calculated collinear order, which may well not be the real one, and another order would have others.", "The couplings are from the energies of collinear orders, with the relaxed crystal held. 16 runs were made, in cells of up to 84 atoms. The k-meshes have 16 to 32 points.", "The Curie–Weiss temperature is much rougher than an ordering temperature, and can have the wrong sign where couplings compete.", "With the same couplings, quantum spins S would have mean-field and Curie–Weiss temperatures (S + 1)/S times as large as these classical ones.", "With a U the couplings and magnons may still be too strong. Classical spins order too low, which can hide that in the temperature.", "An element's sites are numbered as they come in the structure.", "The remaining notes are on the crystal's structure and ground state.", "In our tests on oxides of divalent Mn or Ni, the gap in r²SCAN with a U was mostly too narrow, by up to 1.8 eV.", "r²SCAN+U+rVV10 can choose the wrong magnetic order, or give one to a crystal that really has none."], "caution": "Some of these results are doubtful; see the notes after them.", "values": {"curie_temperature_K": null}, "structure": {"cell": {"a": 6.235, "b": 6.333, "c": 10.614, "alpha": 76.39, "beta": 82.23, "gamma": 70.71}, "sites": [["Mn", "1a", 0, 0, 0], ["Mn", "1g", 0, 0.5, 0.5], ["H", "2i", 0.103, 0.3219, 0.0973], ["H", "2i", 0.1304, 0.1481, 0.7102], ["H", "2i", 0.1656, 0.6207, 0.8774], ["H", "2i", 0.2231, 0.8012, 0.5112], ["H", "2i", 0.2526, 0.6203, 0.6442], ["H", "2i", 0.2621, 0.9362, 0.2977], ["H", "2i", 0.2955, 0.1089, 0.3702], ["H", "2i", 0.3592, 0.1518, 0.6301], ["H", "2i", 0.3599, 0.1739, 0.8678], ["H", "2i", 0.447, 0.901, 0.8911], ["Se", "2i", 0.3573, 0.5244, 0.211], ["O", "2i", 0.0275, 0.7285, 0.9088], ["O", "2i", 0.1491, 0.7033, 0.5752], ["O", "2i", 0.174, 0.7841, 0.1757], ["O", "2i", 0.1947, 0.1879, 0.6229], ["O", "2i", 0.2918, 0.4038, 0.3604], ["O", "2i", 0.3146, 0.0354, 0.8986], ["O", "2i", 0.3402, 0.9462, 0.3685], ["O", "2i", 0.3538, 0.367, 0.1092], ["O", "2i", 0.3866, 0.4498, 0.7933]], "relaxed_in": "r²SCAN+U+rVV10 (U = 1.7 eV on Mn)", "starting_structure": "a measured one from the Crystallography Open Database"}, "ground_state": {"method": "r²SCAN+U+rVV10", "program": "dft", "energy_above_hull_meV_per_atom": 14, "magnetic_order": "ferromagnetic", "kind_of_order_is_decided_in_this_method": false}, "notes_on_the_results": {"notes": ["The fit is too poor for any of the figures below to be given as a value. Such a misfit comes from couplings of more than two spins, from orbitals that are filled differently in different orders, or from longer couplings than could be fitted.", "They are fitted to E = −Σ J e·e over pairs of unit vectors, so a positive J favours parallel spins. There are 7 couplings, out to 7.3 Å, which take in those of longer bonds. Of the couplings, 5 are too small to tell from none, and taken as none. The fit misses the energies by 0.02 meV per spin, where those energies span 0.16 meV per spin. The spins are Mn1 5.0 and Mn2 5.0 μB, by the orders' net moments.", "The chief couplings in meV, each with the first atom's number of such neighbours: Mn2–Mn2 −0.04 (2 at 6.33 Å); Mn1–Mn1 −0.08 (2 at 7.27 Å).", "All of one atom's couplings add up to: Mn1 −0.16, Mn2 −0.08 meV.", "Cooled in UppASD, the model ends in a spiral or canted state, 0.12 meV per spin below this order. In that state the Mn2–Mn2 pairs at 6.33 Å that are parallel in this order have a mean cosine of −1.00, and the Mn1–Mn1 pairs at 7.27 Å that are parallel in this order have a mean cosine of −1.00.", "In a classical Monte Carlo (UppASD) it is disordered even at a twenty-fifth of the 0.63 K of mean field, so no ordering temperature or magnons are given. Its couplings of over a twentieth of the strongest join the spins only into chains. The Curie–Weiss temperature is −0.47 K.", "The remaining notes are on the crystal's structure and ground state.", "The magnetic order is undecided, since the lowest states are too close to rank with confidence.", "The gap depends on the order: in r²SCAN+U+rVV10 and on the same k-points, another state, with opposed spins and no net moment, has a gap that is 0.08 eV wider."]}, "run_times": {"this_property": ["r²SCAN+U+rVV10 single point, 16 runs (spin-polarised): from 13 s (42 atoms, 32 k-points) to 31 s (84 atoms, 16 k-points) on 16 vCPUs (AMD EPYC), summing to 6.1 min.", "UppASD, classical Heisenberg Monte Carlo temperature scan with the model's ground state (2 spins and 2 couplings per cell, supercells of some thousands of spins): 14 s on 16 vCPUs (Intel Xeon).", "Together these used 1.7 vCPU-hours."]}}